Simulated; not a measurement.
{"film": "amorphous In–Ga oxide (In:Ga = 1:5)", "defect": "an added H₂ molecule", "series": "H₂ molecules in amorphous In–Ga oxide (In:Ga = 1:5), from site to site", "method": "Plane-wave PAW DFT in our DFT code, at the one k-point (¼, ¼, ¼) and at the film's own fixed lattice. r²SCAN found the structures, with the middle of a smooth cutoff at 330 eV in the searches and then at 540 eV. HSE06, DD-PBE0 and HISS are single points at those structures, at 510 eV. DD-PBE0 has 1/ε∞ = 0.298 of exact exchange, by the film's calculated ε∞, and HISS is a double range-separated hybrid. An even number of electrons was relaxed without spin, and then tested for a lower magnetic state in r²SCAN, but in the hybrids only at saddles with a narrow gap. \"HSE06, relaxed\" is no single point, but has each structure converged again in HSE06. At each charge DFT relaxed starting structures about the site, and for a full shell that stayed there a learned potential proposed more. The lowest form at the site was taken, which needn't be the lowest in the cell. Where hops were searched, it then settled, step by step, into any lower minimum that it reaches with its electrons kept, either over less than 0.2 eV or, if that minimum is no hop away, by a way no higher than its lowest hop. Values are for the settled form unless they say otherwise. Only intact H₂ was searched, and a split pair may lie lower. Its turning is treated as a harmonic vibration, which is crude in a wide void. A formation energy has the Fermi level at the conduction edge, counts O from ½O₂ and H from ½H₂ at rest, and has Kumagai and Oba's correction for a charge's images. A level (q/q′) is the Fermi level at which those charges tie. Levels are counted from the same method's conduction edge in the perfect cell, with its atoms at rest, so a negative one is in the gap and a positive one in the band. That edge is at Γ, from a 2×2×2 mesh. Electrons that spread over more than a quarter of the atoms are the band's, and give no value. Atoms' shares and charges, lengths and harmonic wavenumbers are r²SCAN's. A free energy adds the ideal gas and three modes for each atom that comes or goes, and no other change in the film's vibrations or edges. To see whether the glass itself had relaxed, each full shell's form was undone, with any missing O put back in the best of up to 25 holes. A form one hop away wasn't, and may include such a gain. It's the end of one of the lowest few hops, and others may end lower. In, Ga and Zn count as bonded to O within 2.65, 2.35 and 2.5 Å, and to H within 2.45, 2.2 and 2.25. A bond to O is broken or made if it passes that by 0.15 Å on both sides. Coordinates are in Å from the O, the vacant site, the H or the middle of two H.", "film's_making": "The film is modelled by 8 cubic, periodic and stoichiometric cells of 180 atoms, with no surface and no hydrogen of their own. A learned potential cooled each from a melt, at 10 K/ps from 1,900 to 700 K, at no pressure. r²SCAN relaxed the cells to zero pressure, though a cube keeps a shear stress of about 1 GPa, and aged them: it put a vacancy (neutral, and +2) or a proton at each O, or a hydride beside each metal atom, relaxed, undid that and relaxed again, and kept any form that was over 0.04 eV lower with no O–O or metal–metal bond. A wider search can still find lower ones. A sputtered or ALD film isn't made so, and its structure may differ.", "known_errors": "At 34 sites r²SCAN's search was repeated with twice the effort and another seed. Of their 60 forms, 49 kept their energy within 0.05 eV. Seven came out lower, by up to 0.4 eV (about 30% of r²SCAN's gap), and four higher, by up to 0.75. Forms in five compositions were relaxed again in cells eight times as large, in r²SCAN at the lower cutoff and with no new search. Some bare vacancies then gave their electrons to the band, and fell by 0.4 to 1.5 eV (30% of r²SCAN's gap or more), so the small cell can hold forms that a film wouldn't. They were all three neutral ones whose filled level lay within 0.3 eV of the conduction edge, three of 13 from there to 0.7, and seven of nine at +1 within 0.6, but none of 13 deeper forms. With electrons kept at the defect, 39 levels moved by 0.05 eV (root mean square; 4% of that gap), and 81 formation energies by 0.06, but 20 others, in which more than five atoms move over 0.5 Å, by 0.18 (15%). At the same structures, 16 r²SCAN levels differed in VASP by 0.04 eV, and 40 formation energies by 0.07 (root mean squares; 3 and 5% of the gap). From each method's conduction edge, 29 levels lay on average 0.57 eV higher in r²SCAN than in the RPA with G₀W₀'s edge, and 0.40 higher in HSE06 (19 and 14% of G₀W₀'s gap). DD-PBE0's and HISS's differed from the RPA's by 2 and 5% of it (root mean squares), though their gaps are 17% wider.", "lab_check": "We found no measured energy of H₂ in such a film, so that is unchecked. In crystalline ZnO, r²SCAN's harmonic H–H stretch was 1.4% under the one that measured lines imply.", "cell": {"atoms": "In12 Ga60 O108", "side_Å": 12.96, "film's_density_g/cm³": 5.5}, "site": "cell 5, site 79, an O that was chosen beside its cell's widest void", "cell's_gap_eV": {"r²SCAN": 2.15, "HSE06": 3.26, "DD-PBE0": 4.45, "HISS": 4.27, "HSE06, relaxed": 3.32}, "charges": [{"charge": "0", "starting_structures": "33, of which 6 went to another place or bonding", "hydrogen_is": "H₂", "hydrogen": [{"nearest_O_Å": 2.272, "other_H_Å": 0.745, "Bader_charge_e": -0.05}, {"nearest_O_Å": 2.322, "other_H_Å": 0.745, "Bader_charge_e": 0.03}], "from_the_chosen_site_Å": 2.62, "film's_change": {"furthest_move": "Ga by 0.88 Å", "move_over_0.5_Å": "3 Ga and 2 O", "bonds_broken": "1 In–O and 2 Ga–O", "bonds_made": "4 Ga–O"}, "atoms_within_3.5_Å_xyz": "H 0.34 -0.07 -0.13; H -0.34 0.07 0.13; O 1.20 0.12 2.30; O -0.67 2.03 -1.48; O 2.59 0.11 -0.39; O -1.64 -0.70 -1.98; O -0.29 -2.67 0.03; In 0.85 -1.87 1.74; O -2.54 0.50 0.75; Ga -0.24 0.48 -2.64; Ga 2.25 1.05 1.17; Ga -0.48 -2.23 -1.73; O 0.75 -1.18 -2.57; Ga -1.86 1.13 2.41; O -1.12 2.65 1.71; In -2.12 2.61 -0.18; O 1.62 2.79 1.04; In -3.22 -1.00 -0.71; O 1.39 1.56 -2.80", "H's_wavenumbers_cm⁻¹": [4317, 683, 539, 494, 439, 304], "formation_energy_eV": {"r²SCAN": 0.28, "HSE06": 0.39, "DD-PBE0": 0.36, "HISS": 0.33, "HSE06, relaxed": 0.4}, "to_add_for_a_free_energy_eV": {"for its H, against 0.05 bar of H₂": {"100 °C": 0.63}}}], "note_on_the_runs": "A run of rough relaxations has up to four, with the time of all and the steps of the longest.", "run_times": ["rough r²SCAN relaxations of a search, in our DFT code, 6 runs (180 to 182 atoms): 43 to 453 s each on 8 vCPUs (AMD EPYC).", "relaxations with a learned potential, and not DFT (182 atoms): 8 s on one shared H100.", "rough r²SCAN relaxations of a search, in our DFT code, 6 runs (180 to 182 atoms): 94 to 2,007 s each on 4 vCPUs (AMD EPYC, Intel Xeon).", "r²SCAN relaxation and single point, in our DFT code, 3 runs (180 to 182 atoms): 161 to 347 s each on 8 vCPUs (AMD EPYC).", "single points in HSE06, DD-PBE0, HISS, with the search for lower states, in our DFT code, 2 runs (180 to 182 atoms): 40 to 46 s each on one H100.", "HSE06 relaxation and single point, in our DFT code, 2 runs (180 to 182 atoms): 22 to 25 s each on one H100.", "r²SCAN force constants by finite differences, in our DFT code (182 atoms): 396 s on 8 vCPUs (AMD EPYC).", "the molecule H₂ in each method, in our DFT code (2 atoms): 52 s on one H200.", "single points in r²SCAN, HSE06, DD-PBE0, HISS, with the search for lower states, in our DFT code (180 atoms): 133 s on one H100.", "single points in HSE06, with the search for lower states, in our DFT code (180 atoms): 40 s on one H100."]}